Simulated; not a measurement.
{"formula": "K4Ac3PuS8", "space_group": "R-3m", "property": "magnetic ordering temperature, exchange couplings and magnons", "method": {"name": "r²SCAN+rVV10 fit to collinear orders' energies, with a classical Monte Carlo", "program": "The DFT code and UppASD 6.0.2", "known_error": "Our tests had too few crystals with such spins to give its error."}, "notes": ["These values belong to the calculated collinear order, which may well not be the real one, and another order would have others.", "The couplings are from the energies of collinear orders, with the relaxed crystal held. 6 runs were made, in cells of up to 32 atoms. The k-meshes have 24 to 25 points.", "The Curie–Weiss temperature is much rougher than an ordering temperature, and can have the wrong sign where couplings compete.", "With the same couplings, quantum spins S would have mean-field and Curie–Weiss temperatures (S + 1)/S times as large as these classical ones.", "The remaining notes are on the crystal's structure and ground state.", "A partly filled 5f shell has several states in r²SCAN, and a calculation can end in one that is up to 0.1 eV per atom above the lowest, with another gap and another ranking of the magnetic orders.", "r²SCAN puts the filled 5f levels of plutonium too high and the empty ones too low, so the real gap may be much wider than r²SCAN's.", "With spin–orbit coupling a gap in r²SCAN+rVV10 is usually too narrow, so it needn't be nearer the real one than the gap without.", "r²SCAN+rVV10 can choose the wrong magnetic order, or give one to a crystal that really has none."], "caution": "Some of these results are doubtful; see the notes after them.", "structure": {"cell": {"a": 8.691, "c": 21.826}, "sites": [["K", "3a", 0, 0, 0], ["K", "9e", 0.5, 0, 0], ["Ac", "9d", 0.5, 0, 0.5], ["Pu", "3b", 0, 0, 0.5], ["S", "6c", 0, 0, 0.2404], ["S", "18h", 0.1603, 0.8397, 0.5711]], "relaxed_in": "r²SCAN+rVV10", "starting_structure": "a calculated one from the Alexandria database"}, "values": {"curie_temperature_K": null}, "ground_state": {"method": "r²SCAN+rVV10", "program": "dft", "energy_above_hull_meV_per_atom": 11, "magnetic_order": "ferromagnetic", "kind_of_order_is_decided_in_this_method": false}, "notes_on_the_results": {"notes": ["The fit is too poor for any of the figures below to be given as a value. Such a misfit comes from couplings of more than two spins, from orbitals that are filled differently in different orders, or from longer couplings than could be fitted.", "They are fitted to E = −Σ J e·e over pairs of unit vectors, so a positive J favours parallel spins. There are 2 couplings, out to 8.8 Å, which take in those of longer bonds. The fit misses the energies by 0.08 meV per spin, where those energies span 1.1 meV per spin. The spins are Pu 5.0 μB, by the orders' net moments. Spin–orbit coupling is left out, and the functional describes the f moments of Pu badly, so what follows may be far from the truth.", "The chief couplings in meV, each with the first atom's number of such neighbours: Pu–Pu +0.15 (6 at 8.69 Å), +0.12 (6 at 8.84 Å).", "All of one atom's couplings add up to: Pu +1.62 meV.", "In the model this order is stable against every small turn, so no spiral, canting or other order lies lower.", "In a classical Monte Carlo (UppASD) it orders at 5.0 K, against 6.3 K in mean field. The order's stiffness depends on distant couplings, which stand in for all longer ones, so the Monte Carlo's figure is rough. The Curie–Weiss temperature is +6.3 K for these classical spins.", "Magnons, by UppASD's linear spin-wave theory without anisotropy: their band is 0.87 meV wide, and the stiffness D of ħω = Dq² is 8.3 meV Å². That is an exchange stiffness A of 0.04 pJ/m. But the long waves depend too much on distant couplings for that to be given as a value.", "The remaining notes are on the crystal's structure and ground state.", "The ground state's moments on plutonium are the spins alone, without the orbital moments that spin–orbit coupling brings. The real moments on plutonium, and their order, may be quite different, or they may vanish.", "The magnetic order is undecided, since the lowest states are too close to rank with confidence."]}, "run_times": {"this_property": ["r²SCAN+rVV10 single point, 6 runs (32 atoms, spin-polarised): from 74 s to 3.2 min (both of those: 24 k-points) on 16 vCPUs (Intel Xeon), summing to 13 min.", "UppASD, classical Heisenberg Monte Carlo temperature scan with the model's ground state and spin waves (1 spin and 6 couplings per cell, supercells of some thousands of spins): 24 s on 16 vCPUs (AMD EPYC).", "Together these used 3.6 vCPU-hours."]}}